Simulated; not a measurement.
{"formula": "Cu6Zn3Al", "space_group": "P2_1/m", "property": "relaxed structure and formation energy", "method": {"name": "r²SCAN", "program": "dft", "known_error": "On alloys and other crystals with few anions or none in our tests, it missed measured formation enthalpies by 0.05 eV per atom and volumes by 1.5% on average. Its competing phases and elements may have used any of our builds. Put on one zero, their energies agreed within 0.13 meV per atom in nine of ten, but about one magnetic run in fifty ended in another state."}, "notes": ["DFT took every step of the relaxation. No distortion of lower symmetry was looked for, except any that an order of spins or orbitals brings, so the crystal may be unstable against one.", "The hull is built from a list of measured and predicted phases of these elements, in the same method. Most of those were relaxed by a learned potential and then loosely by DFT, which in a few left the potential's cell as it was.", "In our tests the cohesive energies of 22 transition metals missed by 0.4 eV per atom on average, and a compound carries its elements' errors in proportion.", "The states at the Fermi level are averaged over about 0.1 eV.", "A label such as Cu1 counts that element's sites, in the structure's order.", "The formation energy is relative to fcc Cu, hcp Zn and fcc Al.", "Our list of phases has no other structure of this formula, so none was compared."], "caution": "Some of these results are doubtful; see the notes after them.", "structure": {"cell": {"a": 7.889, "b": 3.776, "c": 8.292, "beta": 94.13}, "sites": [["Cu", "2e", 0.0502, 0.25, 0.4028], ["Cu", "2e", 0.1511, 0.25, 0.701], ["Cu", "2e", 0.2472, 0.25, 1.0005], ["Cu", "2e", 0.4495, 0.25, 0.5995], ["Cu", "2e", 0.6481, 0.25, 0.2004], ["Cu", "2e", 0.8525, 0.25, 0.8015], ["Zn", "2e", 0.3487, 0.25, 0.3013], ["Zn", "2e", 0.5487, 0.25, 0.8988], ["Zn", "2e", 0.7529, 0.25, 0.4956], ["Al", "2e", 0.9455, 0.25, 0.1096]], "relaxed_in": "r²SCAN", "before_relaxation": {"source": "a calculated one from the Alexandria database", "space_group": "P2_1/m", "cell": {"a": 7.964, "b": 3.886, "c": 8.328, "beta": 94.03}, "sites": [["Cu", "2e", 0.0505, 0.25, 0.4027], ["Cu", "2e", 0.1505, 0.25, 0.7005], ["Cu", "2e", 0.2454, 0.25, 0.9996], ["Cu", "2e", 0.4488, 0.25, 0.5993], ["Cu", "2e", 0.6489, 0.25, 0.2008], ["Cu", "2e", 0.8539, 0.25, 0.8032], ["Zn", "2e", 0.3489, 0.25, 0.3008], ["Zn", "2e", 0.5484, 0.25, 0.8988], ["Zn", "2e", 0.7531, 0.25, 0.4966], ["Al", "2e", 0.9452, 0.25, 0.1107]]}}, "values": {"formation_energy_eV_per_atom": -0.128, "energy_above_hull_meV_per_atom": 18, "cohesive_energy_eV_per_atom": 3.27, "band_gap_eV": 0.0, "states_at_fermi_level_per_eV_per_atom": 0.26, "unenhanced_sommerfeld_coefficient_mJ_per_K2_per_mol_of_atoms": 0.61, "density_g_per_cm3": 8.15, "volume_Å3_per_atom": 12.32, "magnetic_order": "none", "dimensions_of_bonding": 3, "is_polar": false, "nearest_neighbours_Å": {"Cu–Al": 2.51, "Cu–Zn": 2.52, "Cu–Cu": 2.54}, "neighbours": {"Cu1": "1 Al at 2.51 Å, 4 Zn (1 at 2.52, 2 at 2.55 and 1 at 2.56 Å) and 7 Cu at 2.54 to 2.69 Å [cuboctahedron]", "Cu2": "8 Cu at 2.54 to 2.58 Å, 2 Al at 2.60 Å and 2 Zn at 2.64 Å [cuboctahedron]", "Cu3 and Cu6": "5 Cu at 2.54 to 2.69 Å, 3 Al at 2.55 to 2.61 Å and 4 Zn at 2.56 to 2.60 Å [cuboctahedron]", "Cu4": "7 Zn at 2.54 to 2.60 Å and 5 Cu (1 at 2.56, 2 at 2.66 and 2 at 2.67 Å) [cuboctahedron]", "Cu5": "1 Al at 2.51 Å, 5 Zn at 2.53 to 2.57 Å and 6 Cu (2 at 2.56, 2 at 2.66 and 2 at 2.69 Å) [cuboctahedron]", "Zn1 and Zn2": "8 Cu at 2.54 to 2.58 Å and 4 Zn at 2.68 to 2.69 Å [cuboctahedron]", "Zn3": "10 Cu at 2.52 to 2.64 Å and 2 Zn at 2.69 Å [cuboctahedron]", "Al": "10 Cu at 2.51 to 2.61 Å and 2 Al at 2.80 Å [cuboctahedron]"}, "shortest_distances_of_other_pairs_Å": {"Zn–Al": 3.45}, "lowest_mixture_of_other_formulas": [{"formula": "Cu10Al3", "space_group": "P6_3/m", "share_of_atoms": 0.433, "formation_energy_eV_per_atom": -0.188, "structure_is_by_analogy": true}, {"formula": "Cu5Zn8", "space_group": "I-43m", "share_of_atoms": 0.433, "formation_energy_eV_per_atom": -0.126, "structure_is_from": "the Materials Project"}, {"formula": "Cu3Zn", "space_group": "Pm-3m", "share_of_atoms": 0.133, "formation_energy_eV_per_atom": -0.076, "structure_is_by_analogy": true}], "energy_above_that_mixture_meV_per_atom": 18, "lower_form_from_a_second_start": {"space_group": "P2_1/m", "cell": {"a": 6.899, "b": 4.2, "c": 9.161, "beta": 112.06}, "sites": [["Cu", "2e", 0.035, 0.25, 0.4279], ["Cu", "2e", 0.1325, 0.25, 0.7283], ["Cu", "2e", 0.2381, 0.25, 1.0267], ["Cu", "2e", 0.4266, 0.25, 0.6233], ["Cu", "2e", 0.6442, 0.25, 0.2303], ["Cu", "2e", 0.8334, 0.25, 0.8275], ["Zn", "2e", 0.3425, 0.25, 0.3236], ["Zn", "2e", 0.5304, 0.25, 0.9199], ["Zn", "2e", 0.7413, 0.25, 0.5284], ["Al", "2e", 0.9377, 0.25, 0.1267]]}}, "notes_on_the_results": {"notes": ["Started from a learned potential's guess instead, DFT relaxes the crystal into another form, with space group P2_1/m and 12.30 Å³ per atom, which is 6 meV per atom lower, and which the energy above the hull doesn't count.", "Neighbours in that form: Cu1 has 4 Zn (1 at 2.52, 2 at 2.55 and 1 at 2.63 Å), 7 Cu (2 at 2.56, 1 at 2.58 and 4 at 2.62 Å) and 1 Al at 2.58 Å [anticuboctahedron]. Cu2 has 8 Cu (5 at 2.55, 2 at 2.56 and 1 at 2.58 Å), 2 Al at 2.63 Å and 2 Zn at 2.63 and 2.65 Å [anticuboctahedron]. Cu3 and Cu6 have 4 Zn at 2.53 to 2.57 Å, 5 Cu at 2.55 to 2.73 Å and 3 Al at 2.56 to 2.57 Å [anticuboctahedron]. Cu4 has 7 Zn at 2.54 to 2.62 Å and 5 Cu at 2.55 to 2.73 Å [anticuboctahedron]. Cu5 has 5 Zn at 2.53 to 2.65 Å, 1 Al at 2.54 Å and 6 Cu at 2.55 to 2.72 Å [anticuboctahedron]. Zn1 has 8 Cu at 2.53 to 2.63 Å, 3 Zn (2 at 2.68 and 1 at 2.69 Å) and 1 Al at 2.70 Å [anticuboctahedron]. Zn2 has 9 Cu at 2.53 to 2.65 Å, 2 Zn at 2.68 Å and 1 Al at 2.74 Å [anticuboctahedron]. Zn3 has 9 Cu at 2.52 to 2.63 Å and 3 Zn (2 at 2.68 and 1 at 2.69 Å) [anticuboctahedron]. Al has 10 Cu at 2.54 to 2.63 Å and 2 Zn at 2.70 and 2.74 Å [anticuboctahedron]. The shortest Al–Al distance is 3.47 Å.", "The other values and the later notes are of the crystal, and not of that form.", "The relaxed crystal is itself among the listed phases, one from Alexandria.", "No lower state came from starting with parallel spins."]}, "run_times": {"relaxation_and_ground_state": ["The learned potential PET-MAD, first guess at the structure, which DFT may not use (20 atoms): 16 s on 4 vCPUs (AMD EPYC).", "r²SCAN single point, 2 runs (20 atoms, 36 k-points, spin-polarised): 41 to 43 s each on 4 vCPUs (Intel Xeon).", "r²SCAN single point, 8 runs (20 atoms): from 9 s (140 k-points, spin-polarised, light settings) to 42 s (378 k-points) on 16 vCPUs, summing to 3.3 min.", "r²SCAN relaxation, 4 runs (20 atoms): from 23 s (72 k-points, 6 steps) to 74 s (378 k-points, 7 steps) on 16 vCPUs (Intel Xeon), summing to 2.9 min.", "r²SCAN single point with band energies (20 atoms, 192 k-points, bands at 265 k-points): 49 s on 16 vCPUs (Intel Xeon).", "Together these used 2.0 vCPU-hours."]}}